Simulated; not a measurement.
{"formula": "MgRu5Si4", "space_group": "P4/mmm", "property": "Mössbauer parameters", "of": {"nucleus": "99Ru"}, "method": {"name": "r²SCAN", "program": "dft", "known_error": "In our tests its isomer shifts missed 11 measured ones by 0.06 mm/s on average, of a range of 1.9."}, "notes": ["The parameters are for atoms at rest. Velocities are for the γ ray of 89.4 keV. The coupling is eQVzz, for the excited level's tabulated quadrupole moment Q of +231 mb (Stone, IAEA, INDC(NDS)-0833, 2021). A site's number counts its element's sites in the structure's order.", "The isomer shift is against Ru metal, from the density at the nucleus by a straight line that is fitted to the measured shifts of 11 sites. Four of those are complex ions, which we calculated in salts of our own choice. We haven't compared this nucleus's calculated couplings with measured ones."], "values": {"sites": {"Ru1": {"isomer_shift_mm_per_s": -0.46, "quadrupole_coupling_mm_per_s": -0.21, "Vzz_1e21_V_per_m2": -2.74, "asymmetry": 0, "Vzz_axis": "along c"}, "Ru2": {"isomer_shift_mm_per_s": -0.38, "quadrupole_coupling_mm_per_s": 0.33, "Vzz_1e21_V_per_m2": 4.32, "asymmetry": 0, "Vzz_axis": "along c"}, "Ru3": {"isomer_shift_mm_per_s": -0.46, "quadrupole_coupling_mm_per_s": -0.18, "Vzz_1e21_V_per_m2": -2.34, "asymmetry": 0, "Vzz_axis": "along c"}}, "mean_isomer_shift_mm_per_s": -0.43}, "structure": {"cell": {"a": 2.929, "c": 14.978}, "sites": [["Mg", "1a", 0, 0, 0], ["Ru", "1d", 0.5, 0.5, 0.5], ["Ru", "2h", 0.5, 0.5, 0.119], ["Ru", "2h", 0.5, 0.5, 0.3085], ["Si", "2g", 0, 0, 0.2021], ["Si", "2g", 0, 0, 0.4012]], "relaxed_in": "r²SCAN", "starting_structure": "a calculated one from the Alexandria database"}, "ground_state": {"method": "r²SCAN", "program": "dft", "energy_above_hull_meV_per_atom": 37, "magnetic_order": "none"}, "notes_on_the_results": {"notes": ["At Ru3, a coarser mesh of k-points changes the quadrupole coupling by 0.01 mm/s.", "By Löwdin's projections, Ru1's d orbitals hold 7.57 electrons, and dxy + dx²−y² − (dxz + dyz)/2 − dz² is +0.01, with z along the axis of Vzz; Ru2's d orbitals hold 7.80 electrons, and dxy + dx²−y² − (dxz + dyz)/2 − dz² is −0.11, with z along the axis of Vzz; Ru3's d orbitals hold 7.58 electrons, and dxy + dx²−y² − (dxz + dyz)/2 − dz² is 0.00, with z along the axis of Vzz. These counts move charge from anions to cations, so they compare only between sites with like neighbours, and to about 0.03 electron. A positive imbalance makes Vzz more positive, but uneven p orbitals, which aren't counted, often outweigh it."]}, "run_times": {"this_property": ["r²SCAN single point with electric field gradients (10 atoms, 3,136 k-points): 16 s on 16 vCPUs (AMD EPYC).", "r²SCAN single point with electric field gradients (10 atoms, 1,350 k-points): 22 s on 4 vCPUs (AMD EPYC).", "r²SCAN single point (10 atoms, 676 k-points): 20 s on 4 vCPUs (AMD EPYC).", "Together these used 7.1 vCPU-minutes."]}}